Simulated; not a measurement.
{"formula": "InGa7N8", "space_group": "Cm", "property": "point defect", "of": {"defect": "N vacancy", "site": ["N", "2a", 0.69, 0, 0.0039]}, "method": {"name": "DD-RSH-CAM supercell at one k-point, with the atoms held where r²SCAN left them after a search in PBEsol, and corrected for its size", "program": "VASP 6.6.1, with our DFT code for the band gap and the permittivities, and pydefect 0.10.1 for the correction", "known_error": "Seven anion vacancies' levels were 0.2 eV from measured ones on average."}, "notes": ["A shallow level's depth isn't the hybrid's own, since the model takes its mass and permittivity from the study in r²SCAN.", "The remaining notes are on the crystal's structure and ground state.", "The gap in r²SCAN is typically 20 to 30% too narrow, by our tests."], "caution": "Some of these results are doubtful; see the notes after them.", "structure": {"cell": {"a": 10.509, "b": 6.455, "c": 7.669, "beta": 133.15}, "sites": [["In", "2a", 0, 0, 0], ["Ga", "2a", 0.0865, 0, 0.6668], ["Ga", "2a", 0.501, 0, 0.0054], ["Ga", "2a", 0.578, 0, 0.6665], ["Ga", "4b", 0.2498, 0.2524, 0.5026], ["Ga", "4b", 0.3363, 0.2496, 0.1729], ["N", "2a", 0.2018, 0, 0.0009], ["N", "2a", 0.2747, 0, 0.6686], ["N", "2a", 0.69, 0, 0.0039], ["N", "2a", 0.7544, 0, 0.6489], ["N", "4b", 0.0246, 0.2636, 0.1807], ["N", "4b", 0.4376, 0.2522, 0.5038]], "relaxed_in": "r²SCAN", "starting_structure": "an ordered model of a disordered alloy, made by putting other elements into a structure from the Materials Project or the Crystallography Open Database and relaxing it with the learned potential PET-OMat"}, "values": {"host_band_gap_eV": 3.06, "stable_charges": [3, 1, 0], "further_charges_may_be_stable": true, "transition_levels": [{"charges": "+3/+1", "above_valence_band_eV": 1.04, "below_conduction_band_eV": 2.03}, {"charges": "+1/0", "above_valence_band_eV": 3.04, "below_conduction_band_eV": 0.02, "kind": "shallow donor"}]}, "ground_state": {"method": "r²SCAN", "program": "our DFT code", "energy_above_hull_meV_per_atom": 30, "magnetic_order": "none"}, "notes_on_the_results": {"notes": ["Charges from +3 to −3 were calculated, in a supercell of 64 atoms whose images lie 10.0 Å apart. There, at one mean-value k-point, away from Γ, VASP relaxed 21 defect structures with PBEsol, and then, with r²SCAN, the best at each charge that the defect held. A relaxation stops, often at its first step in the second functional, once it is predicted to gain under 4 meV more in the first or 8 meV in the second, and that gain is counted. One that runs out of steps may have up to 50 meV left. The size correction (after Kumagai and Oba) uses a static permittivity of 10.0 to 11.0 by axis. Of three sites it is on the one that is lowest at a charge of +3, by 0.28 and 0.32 eV in PBEsol. Its other charges were started only there, and on another site its levels may differ. Of the six sites that N has, only three were calculated.", "VASP then ran DD-RSH-CAM on five of the defect's structures and on the perfect cell, with the atoms held. Those are the states that were stable in r²SCAN or might become so, and the hybrid hasn't tested any other charge. The valence-band top is the perfect cell's highest level, moved by r²SCAN's step from its k-point to the true top, and the gap of 3.1 eV is DD-RSH-CAM's by our DFT code. DD-RSH-CAM's share of exact exchange falls from 100% at short range to 18% at long range, which is the inverse of the crystal's electronic permittivity, and is half way between at 0.3 Å.", "As the Fermi level rises through the gap, the defect's charge goes from +3 to +1, then 0. (+3/+1) lies 1.04 eV above the valence-band top and 2.03 eV below the conduction-band bottom. It takes more than one electron at once, but there the charge +2 lies 0.00 eV higher, so near that a negative U isn't shown. (+1/0) is shallow: no deeper state of its electron was found, and a hydrogen-like model with a calculated band mass of 0.17 free-electron masses binds it by roughly 0.022 eV. No negative state was found to be stable in the gap (though the crossing (+1/−1) lies only 0.36 eV inside the conduction band).", "Counting from the valence-band top, the study from r²SCAN's energies, in HSE06's gap of 2.7 eV, has (+3/+1) at 0.61 eV; (+1/0) shallow, about 0.022 eV from the conduction-band bottom by a hydrogen-like model. That puts (+3/+1) 2.08 eV below HSE06's conduction-band bottom.", "At a charge of +3, its 4 nearest Ga (at first 1.98 Å away) move about 0.5 Å outwards. At a charge of +1, its 4 nearest Ga (at first 1.98 Å away) move about 0.1 Å outwards.", "No search was made for a distortion that traps its electron on the host's atoms, and one so light is taken to stay free."]}, "run_times": {"this_property": ["Our DFT code, r²SCAN DFPT permittivity and Born charges with their ground state (16 atoms, 96 k-points, 336-point k-mesh for the density and further k-points of its own for the field's response): 64 s on 16 vCPUs (AMD EPYC).", "Our DFT code, RPA@r²SCAN dielectric matrix at one q-point with its ground state (16 atoms, 3 k-points, 792 empty bands, 150 eV screening cutoff): 16 s on 16 vCPUs (AMD EPYC).", "Our DFT code, DD-RSH-CAM single point (16 atoms, 45 k-points): 71 s on 16 vCPUs (AMD EPYC).", "Our DFT code, r²SCAN single point (16 atoms, 45 k-points): 10 s on 4 vCPUs (AMD EPYC).", "Our DFT code, HSE06 single point (16 atoms, 45 k-points): 62 s on 16 vCPUs (AMD EPYC).", "Our DFT code, r²SCAN single point with band energies (16 atoms, 100 k-points, bands at 4 k-points): 15 s on 4 vCPUs (AMD EPYC).", "Our DFT code, r²SCAN DFPT Γ-point phonons, permittivity and Born charges with their ground state (16 atoms, 96 k-points, 336-point k-mesh for the density and further k-points of its own for the field's response): 2.1 min on 16 vCPUs (AMD EPYC).", "pydefect, finite-size charge corrections, 28 runs: 2 s each on 4 vCPUs, summing to 56 s.", "Its runs, timed or not, include those on the perfect crystal, and the semilocal search for the defect's structures."]}}